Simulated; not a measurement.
{"formula": "AgZn2InTe4", "space_group": "I-42m", "property": "infrared spectrum", "method": {"name": "r²SCAN+rVV10, from the harmonic vibrations at Γ and the Born charges, with the response to a field in r²SCAN", "program": "dft", "known_error": "In our tests of r²SCAN on 200 measured infrared and Raman lines of 41 crystals, half of the frequencies were within 1.6% and nine in ten within 7%, soft ones worst, but no intensity was compared with a measurement."}, "notes": ["By symmetry, the optical modes are 2A1 + 2B1, seen in Raman spectra alone; 4B2 + 6E, seen in both Raman and infrared spectra; and A2, seen in neither.", "The lines are at their harmonic, transverse frequencies. Stability away from Γ wasn't calculated. Only some are described one by one, mostly the strongest. Intensities are areas, averaged over directions and for a mole of the formula as it's written. A relative one has the largest as 100. Brackets give the direction of the field that is absorbed. Only the main shares of the kinetic energy are given. A line with no motion named may still stretch bonds.", "The values leave out spin–orbit coupling.", "The remaining notes are on the crystal's structure and ground state.", "r²SCAN+rVV10 puts Cu's and Ag's filled d levels too high, so such a compound's gap is typically 0.6 to 1.1 eV too narrow, and can close.", "With spin–orbit coupling a gap in r²SCAN+rVV10 is usually too narrow, so it needn't be nearer the real one than the gap without."], "values": {"infrared_active_lines": 10, "strongest_line_cm-1": 172, "its_intensity_km_per_mol": 322, "total_intensity_km_per_mol": 984, "highest_polar_longitudinal_frequency_cm-1": 192, "lines": [{"frequency_cm-1": 40, "symmetry": "E (⊥ c)", "relative_intensity": 0, "raman_active": true, "kinetic_energy": "Te 45%, Ag 31%, Zn 21%"}, {"frequency_cm-1": 125, "symmetry": "E (⊥ c)", "relative_intensity": 9, "raman_active": true, "kinetic_energy": "Ag 45%, Te 32%, Zn 21%", "motion": "stretches Ag–Te"}, {"frequency_cm-1": 135, "symmetry": "B2 (∥ c)", "relative_intensity": 16, "raman_active": true, "kinetic_energy": "Ag 45%, Te 33%, In 17%", "motion": "stretches Ag–Te"}, {"frequency_cm-1": 166, "symmetry": "E (⊥ c)", "relative_intensity": 60, "raman_active": true, "kinetic_energy": "Zn 51%, Te 26%, In 21%", "motion": "stretches Zn–Te"}, {"frequency_cm-1": 171, "symmetry": "E (⊥ c)", "relative_intensity": 37, "raman_active": true, "kinetic_energy": "Te 52%, In 31%, Zn 17%"}, {"frequency_cm-1": 172, "symmetry": "E (⊥ c)", "relative_intensity": 100, "raman_active": true, "kinetic_energy": "Zn 59%, Te 41%", "motion": "stretches Zn–Te"}, {"frequency_cm-1": 172, "symmetry": "B2 (∥ c)", "relative_intensity": 69, "raman_active": true, "kinetic_energy": "Zn 76%, Te 23%", "motion": "stretches Zn–Te"}, {"frequency_cm-1": 181, "symmetry": "B2 (∥ c)", "relative_intensity": 13, "raman_active": true, "kinetic_energy": "Te 50%, In 45%"}], "all_absorbing_lines_cm-1": [40, 55, 60, 125, 135, 166, 171, 172, 172, 181], "their_relative_intensities": [0, 1, 0, 9, 16, 60, 37, 100, 69, 13]}, "structure": {"cell": {"a": 6.259, "c": 12.528}, "sites": [["Ag", "2a", 0, 0, 0], ["Zn", "4d", 0, 0.5, 0.25], ["In", "2b", 0, 0, 0.5], ["Te", "8i", 0.2472, 0.2472, 0.1335]], "relaxed_in": "r²SCAN+rVV10", "starting_structure": "a calculated one from the Materials Project"}, "ground_state": {"method": "r²SCAN+rVV10", "program": "dft", "energy_above_hull_meV_per_atom": 10, "magnetic_order": "none"}, "notes_on_the_results": {"notes": ["The Born charges, as means over directions and each element's atoms, are 1.03 for Ag, 2.08 for Zn, 2.74 for In and −1.98 for Te."]}, "run_times": {"this_property": ["r²SCAN+rVV10 finite-difference Γ-point phonons with their ground state (8 atoms, 5×5×5 k-mesh): 3.5 min on 16 vCPUs (AMD EPYC).", "r²SCAN DFPT permittivity and Born charges with their ground state (8 atoms, 5×5×5 k-mesh, 8×8×8 k-mesh for the field's response in a reduced basis): 5.1 min on 16 vCPUs (Intel Xeon).", "Together these used 2.3 vCPU-hours."]}}